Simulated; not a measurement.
{"formula": "BaSrMn2O5", "space_group": "P4/mmm", "property": "Bader charges", "method": {"name": "r²SCAN+U (U = 1.7 eV on Mn), with Bader's analysis of the density", "program": "our DFT code", "known_error": "In our tests on over 100 crystals, our DFT code's and VASP's mean charges of an element differed by 0.01 e in the median, and by about 0.3 e at most, in perchlorates, where our DFT code's match a calculation with all the electrons."}, "notes": ["Sites are numbered by element in the order of the structure's list, and are given only where an element's atoms differ by 0.05 e or more.", "A Bader charge is not an oxidation state: in a salt it's usually smaller, and in an alloy it also counts how the atoms share the space.", "Our own script averages the atoms' charges, and gives any maximum of the density on a bond between two like atoms of a non-metal or metalloid to those atoms.", "The remaining notes are on the crystal's structure and ground state.", "In our tests on oxides, the gap in r²SCAN with a U missed measured ones by 0.5 eV on average, and was about as often too wide as too narrow.", "r²SCAN+U can choose the wrong magnetic order, or give one to a crystal that really has none."], "structure": {"cell": {"a": 3.866, "c": 7.925}, "sites": [["Ba", "1a", 0, 0, 0], ["Sr", "1b", 0, 0, 0.5], ["Mn", "2h", 0.5, 0.5, 0.2542], ["O", "1c", 0.5, 0.5, 0], ["O", "4i", 0, 0.5, 0.2871]], "relaxed_in": "r²SCAN+U (U = 1.7 eV on Mn)", "starting_structure": "a calculated one from the Alexandria database"}, "values": {"mean_charges_e": {"Ba": 1.56, "Sr": 1.58, "Mn": 1.73, "O": -1.32}, "charges_of_unlike_sites_e": {"O1": -1.36, "O2": -1.31}, "mean_basin_volumes_Å3": {"Ba": 20.9, "Sr": 15.3, "Mn": 9.4, "O": 12.7}}, "ground_state": {"method": "r²SCAN+U", "program": "our DFT code", "energy_above_hull_meV_per_atom": 29, "magnetic_order": "antiferromagnetic"}, "run_times": {"this_property": ["Our DFT code, r²SCAN+U single point with Bader charges (18 atoms, 192 k-points, spin-polarised): 17 s on 16 vCPUs (AMD EPYC)."]}}